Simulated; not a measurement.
{"formula": "Rb2Hg2SnI4", "space_group": "I4/mmm", "property": "optical response and colour of a metal", "method": {"name": "r²SCAN+rVV10", "program": "dft", "known_error": "In our tests on 21 metals, its reflectance near 633 nm missed the measured one by 4 percentage points in the median, but by 19 to 28 in copper, TiN and AuAl₂, and in an earlier test by 38 in VN."}, "notes": ["The spectrum is that of independent particles, without local fields or spin–orbit coupling. The free electrons' damping isn't calculated, but taken as 0.1 eV. The transitions between bands are smeared by 0.1 eV, and their lifetimes, which would smooth peaks and dips, are left out.", "A reflectance is a flat surface's at normal incidence, and the colour is that of its mirror reflection in daylight. They and ε are means over polarisations. The film is free-standing and has that mean ε, and the sunlight is AM1.5G. The sphere is far smaller than the wavelength, and a value for a range is a mean over photon energy. The dip is the lowest clear local minimum from 390 to 750 nm, and its place is only rough."], "caution": "Some of these results are doubtful; see the notes after them.", "values": {"unscreened_plasma_energy_of_free_electrons_eV": null, "polarisation_of_plasmon_and_onset": "none, as they are those of the mean ε", "lowest_plasmon_eV": null, "interband_onset_eV": 0.47, "reflectance_percent": {"450 nm": 23, "550 nm": 28, "633 nm": 27, "650 nm": 26}, "permittivity_at_633_nm": {"ε1": 6.2, "ε2": 3.3}, "dip_in_reflectance": {"wavelength_nm": 720, "reflectance_percent": 21}, "interband_ε2": {"0.5 eV": 2.6, "0.75 eV": 30, "1 eV": 6.0, "1.25 eV": 2.0, "1.5 eV": 0.88, "2 eV": 3.3, "3 eV": 5.3, "5 eV": 4.3}, "colour_CIELAB": {"L*": 59, "a*": -3, "b*": 5, "C*": 6}, "sunlight_absorbed_by_an_opaque_piece_percent": 69, "daylight_through_a_10_nm_film_percent": 68, "width_of_hyperbolic_range_eV": 0.7, "absorption_of_a_small_sphere_in_water_um2_per_um3": {"400 to 700 nm": 13, "700 to 1350 nm": 7.8}, "mean_interband_ε2_from_800_to_2500_nm": 9.8}, "structure": {"cell": {"a": 8.913, "c": 8.788}, "sites": [["Rb", "4d", 0, 0.5, 0.25], ["Hg", "4e", 0, 0, 0.3319], ["Sn", "2a", 0, 0, 0], ["I", "8h", 0.2461, 0.2461, 0]], "relaxed_in": "r²SCAN+rVV10", "starting_structure": "a calculated one from the Alexandria database"}, "ground_state": {"method": "r²SCAN+rVV10", "program": "dft", "energy_above_hull_meV_per_atom": 40, "magnetic_order": "none"}, "notes_on_the_results": {"notes": ["In this method it is a semimetal, whose few free carriers depend on how the Fermi level is smeared. Their plasma energy comes out about 0.8 eV (0.6 across c and 1.1 along c), which is too rough to count as a value, and the plasmon gets none either.", "Up to 8 eV, the mean ε₂ of the transitions between bands has local peaks of 33 at 0.7 eV, 6.5 at 3.2 eV and 5.0 at 7.1 eV. It first reaches 1 at 0.47 eV.", "At 633 nm, depending on the polarisation, it reflects 26% across c and 30% along c, a contrast of 4 points.", "Between 0.5 and 5 eV, a small sphere of it in water absorbs with its most prominent peak at 1.55 eV, where its cross-section for each volume is 26 μm² per μm³ and ε is −3.2 + 2.1i for the polarisation that absorbs most. By 5 eV that cross-section has risen further, to 44. The sphere's plasmon needs ε₁ near −3.5 and a small ε₂.", "From 0.91 eV to 1.61 eV the crystal is hyperbolic: ε₁ is negative for one polarisation and positive for another, and in both larger in size than ε₂. The loss matters least at 1.36 eV, where ε is 7.3 + 0.15i across c and −7.6 + 3.9i along c. Its lower end is set by the negative ε₁, and just beyond it ε is −32 + 33i along c. Its upper end is set by the negative ε₁, and just beyond it ε is −1.8 + 1.8i along c.", "The remaining notes are on the crystal's structure and ground state.", "The ground state's bands, in r²SCAN+rVV10, touch or overlap only slightly, and that functional can close a real gap."]}, "run_times": {"this_property": ["r²SCAN+rVV10 single point with independent-particle optics (9 atoms, 192 k-points, 48-point k-mesh for the optics, 162 bands, k·p interpolation between the k-points): 1.9 min on 4 vCPUs (Intel Xeon)."]}}